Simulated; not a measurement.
{"formula": "Rb2SeI4", "space_group": "I4/mmm", "property": "band gap", "method": {"name": "HSE06, without phonons or spin–orbit coupling, but for the values that name the coupling", "program": "dft", "known_error": "In our tests on 150 semiconductors to which it gave 1 to 4 eV, HSE06 missed the measured gap by 0.3 eV on average, and was up to about 1 eV too narrow in ionic ones."}, "notes": ["HSE06's band edges were sought on its k-mesh, at points where the ground state's bands lie at or near their edges, and where its own levels pointed to a narrower gap. So a place that symmetry doesn't fix is usually taken from those bands, and is only rough.", "The change that spin–orbit coupling makes to the gap is from HSE06 made self-consistent with it.", "Coordinates of k are in the reciprocal axes of the conventional cell."], "values": {"band_gap_eV": 2.32, "gap_type": "indirect", "valence_top_at": "zone-boundary point k = (0.5, 0.5, 0)", "conduction_bottom_at": "near k = (0.5, 0, 0)", "least_direct_gap_eV": 2.42, "least_direct_gap_at": "near k = (0.5, 0, 0)", "band_gap_with_spin_orbit_eV": 2.29, "least_direct_gap_with_spin_orbit_eV": 2.34}, "structure": {"cell": {"a": 8.162, "c": 9.408}, "sites": [["Rb", "4d", 0, 0.5, 0.25], ["Se", "2a", 0, 0, 0], ["I", "8h", 0.2448, 0.2448, 0]], "relaxed_in": "r²SCAN+rVV10", "starting_structure": "a calculated one from the Alexandria database"}, "ground_state": {"method": "r²SCAN+rVV10", "program": "dft", "energy_above_hull_meV_per_atom": 44, "band_gap_eV": 1.62, "band_gap_with_spin_orbit_eV": 1.6, "magnetic_order": "none"}, "run_times": {"this_property": ["HSE06 single point with band energies (7 atoms, 3×3×3 k-mesh, bands at 5 k-points): 18 s on 16 vCPUs (Intel Xeon).", "HSE06 single point (7 atoms, 16 k-points): 6 s on 16 vCPUs (AMD EPYC).", "HSE06+SOC single point (7 atoms, 16 k-points): 57 s on 16 vCPUs (Intel Xeon).", "Together these used 22 vCPU-minutes."]}}